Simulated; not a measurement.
{"formula": "ZrTa3Ni2", "space_group": "Fmm2", "property": "relaxed structure and formation energy", "method": {"name": "r²SCAN", "program": "dft", "known_error": "On alloys and other crystals with few anions or none in our tests, it missed measured formation enthalpies by 0.05 eV per atom and volumes by 1.5% on average. Its competing phases and elements may have used any of our builds. Put on one zero, their energies agreed within 0.13 meV per atom in nine of ten, but about one magnetic run in fifty ended in another state."}, "notes": ["A learned potential took the relaxation's first steps, and DFT finished it. No distortion of lower symmetry was looked for, except any that an order of spins or orbitals brings, so the crystal may be unstable against one.", "The values with spin–orbit coupling rest on a further run, with no atom moved. All the others leave it out.", "The hull is built from a list of measured and predicted phases of these elements, in the same method. Most of those were relaxed by a learned potential and then loosely by DFT, which in a few left the potential's cell as it was.", "In our tests the cohesive energies of 22 transition metals missed by 0.4 eV per atom on average, and a compound carries its elements' errors in proportion.", "The states at the Fermi level are averaged over about 0.1 eV.", "A label such as Ta1 counts that element's sites, in the structure's order.", "The formation energy is relative to ω-Zr (lower in r²SCAN than its usual form), bcc Ta and ferromagnetic fcc Ni.", "Our list of phases has no other structure of this formula, so none was compared."], "structure": {"cell": {"a": 4.913, "b": 8.898, "c": 8.802}, "sites": [["Zr", "4a", 0, 0, 0], ["Ta", "4a", 0, 0, 0.3185], ["Ta", "8c", 0, 0.1599, 0.6588], ["Ni", "8b", 0.25, 0.25, 0.4069]], "relaxed_in": "r²SCAN", "before_relaxation": {"source": "a calculated one from the Open Quantum Materials Database", "space_group": "Fmm2", "cell": {"a": 4.94, "b": 8.917, "c": 8.89}, "sites": [["Zr", "4a", 0, 0, 0], ["Ta", "4a", 0, 0, 0.3173], ["Ta", "8c", 0, 0.1594, 0.6586], ["Ni", "8b", 0.25, 0.25, 0.4067]]}}, "values": {"formation_energy_eV_per_atom": -0.224, "energy_above_hull_meV_per_atom": 56, "cohesive_energy_eV_per_atom": 6.7, "band_gap_eV": 0.0, "states_at_fermi_level_per_eV_per_atom": 0.99, "unenhanced_sommerfeld_coefficient_mJ_per_K2_per_mol_of_atoms": 2.34, "density_g_per_cm3": 12.97, "volume_Å3_per_atom": 16.03, "magnetic_order": "none", "formation_energy_with_spin_orbit_eV_per_atom": -0.231, "band_gap_with_spin_orbit_eV": 0.0, "states_at_fermi_level_with_spin_orbit_per_eV_per_atom": 0.93, "dimensions_of_bonding": 3, "is_polar": true, "nearest_neighbours_Å": {"Ni–Ni": 2.46, "Ta–Ni": 2.63, "Zr–Ni": 2.67}, "neighbours": {"Zr": "4 Ni at 2.67 Å and 11 Ta at 2.80 to 3.33 Å", "Ta1": "4 Ni at 2.66 Å, 3 Zr (1 at 2.80 and 2 at 2.93 Å) and 8 Ta (4 at 3.17, 2 at 3.32 and 2 at 3.34 Å)", "Ta2": "4 Ni (2 at 2.63 and 2 at 2.66 Å), 7 Ta at 2.85 to 3.34 Å and 4 Zr (2 at 3.16, 1 at 3.32 and 1 at 3.33 Å)", "Ni": "2 Ni at 2.46 Å, 6 Ta (2 at 2.63 and 4 at 2.66 Å) and 2 Zr at 2.67 Å"}, "lowest_mixture_of_other_formulas": [{"formula": "Ta2Ni", "space_group": "I4/mcm", "share_of_atoms": 0.5, "formation_energy_eV_per_atom": -0.253, "structure_is_from": "the Materials Project"}, {"formula": "ZrNi", "space_group": "Cmcm", "share_of_atoms": 0.333, "formation_energy_eV_per_atom": -0.456, "structure_is_from": "the Materials Project"}, {"formula": "Ta", "space_group": "P-42_1m", "share_of_atoms": 0.167, "formation_energy_eV_per_atom": -0.01, "lies_below_the_elements_reference": true, "structure_is_from": "the Materials Project"}], "energy_above_that_mixture_meV_per_atom": 56}, "notes_on_the_results": {"notes": ["No lower state came from starting with parallel or opposed spins."]}, "run_times": {"relaxation_and_ground_state": ["The learned potential PET-OMat, first guess at the structure, which DFT may not use (6 atoms): 15 s on 4 vCPUs (AMD EPYC).", "r²SCAN single point, 16 runs: from 10 s (6 atoms, 7×7×7 k-mesh, light settings) to 42 s (12 atoms, 160 k-points, spin-polarised, light settings) on 4 vCPUs (AMD EPYC), summing to 5.6 min.", "r²SCAN single point, 2 runs (spin-polarised, light settings): 16 s (6 atoms, 7×7×7 k-mesh) and 25 s (12 atoms, 180 k-points) on 16 vCPUs (AMD EPYC).", "r²SCAN relaxation (6 atoms, 360 k-points, 6 steps): 24 s on 4 vCPUs (AMD EPYC).", "r²SCAN single point with band energies (6 atoms, 8×8×8 k-mesh, bands at 428 k-points): 9 s on 16 vCPUs (AMD EPYC).", "r²SCAN single point with density of states (6 atoms, 6×6×6 k-mesh, 12×12×12 k-mesh for the density of states): 18 s on 4 vCPUs (AMD EPYC).", "r²SCAN+SOC single point with density of states (6 atoms, 6×6×6 k-mesh, 12×12×12 k-mesh for the density of states): 28 s on 16 vCPUs (AMD EPYC).", "Together these used 47 vCPU-minutes."]}}